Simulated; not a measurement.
{"formula": "HgSbAs", "space_group": "R3m", "property": "pair of antisites", "of": {"defect": "two of As, Hg and Sb on each other's sites", "charge": 0}, "method": {"name": "r²SCAN+rVV10 supercell, relaxed in a fixed cell", "program": "dft", "known_error": "It wasn't checked against measurement; in our tests larger cells changed it by up to 0.52 eV, and may change it by more where the two atoms aren't neighbours or leave their sites."}, "notes": ["The values leave out spin–orbit coupling."], "caution": "The crystal's structure or ground state is in some doubt; see the notes after the results.", "structure": {"cell": {"a": 3.864, "c": 19.985}, "sites": [["Hg", "3a", 0, 0, 0], ["Sb", "3a", 0, 0, 0.4699], ["As", "3a", 0, 0, 0.2113]], "relaxed_in": "r²SCAN+rVV10", "starting_structure": "a calculated one from the Alexandria database"}, "values": {"energy_to_exchange_two_nearby_atoms_eV": null}, "ground_state": {"method": "r²SCAN+rVV10", "program": "dft", "energy_above_hull_meV_per_atom": 75, "magnetic_order": "none"}, "notes_on_the_results": {"notes": ["Its energy isn't settled. Of the 25 atoms over 5.1 Å away, it moves 3 by more than the 0.5 Å that is allowed. The largest such move is Hg's 0.65 Å, so the supercell may be too small for it, or the crystal unstable. In a supercell of 48 atoms that repeats every 11.1 Å, the calculation gave 0.01 eV for the exchange of As–Sb (2.68 Å). The swap is set against the supercell relaxed without it, which lies 0.06 eV under the undistorted crystal. A lone swap's energy in this crystal may be very different, so nothing here counts as a value. A learned potential (PET-OMat) gave DFT its first guess.", "The remaining notes are on the crystal's structure and ground state.", "The crystal's strongest bonds, judged by their lengths, formed layers before its relaxation, and now form a three-dimensional network."]}, "run_times": {"this_property": ["The learned potential PET-OMat, relaxations of a supercell with an antisite pair (48 atoms, 3 defect positions): 54 s on 16 vCPUs (AMD EPYC).", "r²SCAN+rVV10 relaxation in a fixed cell (48 atoms, 3×3×3 k-mesh, 18 steps): 14 s on one H100 GPU.", "r²SCAN+rVV10 relaxation in a fixed cell (48 atoms, 3×3×3 k-mesh, 8 steps): 91 s on 16 vCPUs (AMD EPYC).", "r²SCAN+rVV10 single point, 2 runs (3 atoms): 7 s (432 k-points) and 13 s (1,728 k-points) on 4 vCPUs (Intel Xeon 6975P-C).", "r²SCAN+rVV10 single point, 2 runs (48 atoms, 108 k-points): 2.3 to 2.4 min each on 16 vCPUs.", "Together these used 1.9 vCPU-hours and 14 s of an H100.", "Its runs, timed or not, include those on the perfect crystal."]}}